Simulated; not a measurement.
{"formula": "CdPdF6", "space_group": "R-3", "property": "band gap under pressure", "method": {"name": "r²SCAN, from cells of slightly less and more volume with the shape and atoms relaxed, at 0 K", "program": "dft", "known_error": "In our tests of r²SCAN on nine mostly stiff crystals without moments, the gap's dE/d ln V was on average 1.0 eV from the measured one and its dE/dP 7 meV per GPa, though a soft crystal's error per GPa can be many times that."}, "notes": ["The remaining notes are on the crystal's structure and ground state.", "In our tests on compounds of Rh, Ir, Pd, Pt or Au with oxygen or a halogen, the gap in r²SCAN was typically 30 to 50% narrower than HSE06's, which may itself be too wide."], "values": {"gap_slope_with_pressure_meV_per_GPa": 46.9, "gap_slope_with_log_volume_eV": -1.48, "least_direct_gap_slope_with_log_volume_eV": -1.48, "hydrostatic_bulk_modulus_GPa": 31.5}, "structure": {"cell": {"a": 5.085, "c": 14.476}, "sites": [["Cd", "3a", 0, 0, 0], ["Pd", "3b", 0, 0, 0.5], ["F", "18f", 0.0217, 0.3673, 0.0892]], "relaxed_in": "r²SCAN", "starting_structure": "a calculated one from the Materials Project"}, "ground_state": {"method": "r²SCAN", "program": "dft", "energy_above_hull_meV_per_atom": 0, "band_gap_eV": 2.37, "magnetic_order": "none"}, "notes_on_the_results": {"notes": ["With 2% less and more volume (steps of 0.02 in ln V), and the shape and atoms relaxed, the pressure changes by +0.70 and −0.56 GPa, which is a bulk modulus of 31.5 GPa. Each 1% of volume changes a by 0.49% and c by 0.03%.", "The r²SCAN gap changes by +29 meV when squeezed and by −30 meV when stretched, so dE/d ln V is −1.48 eV and dE/dP is 46.9 meV per GPa.", "The gap stays direct, so the least direct gap has nearly the same slope."]}, "run_times": {"this_property": ["r²SCAN relaxation in a fixed cell, 5 runs (8 atoms, 432 k-points): from 6 s (2 steps) to 10 s (5 steps) on 16 vCPUs (AMD EPYC), summing to 40 s.", "r²SCAN single point with band energies, 3 runs (8 atoms, 98 k-points, bands at 50 k-points): 7 to 9 s each on 4 vCPUs (AMD EPYC), summing to 24 s.", "Together these used 12 vCPU-minutes."]}}